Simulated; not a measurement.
{"formula": "Ba3Cr2SbO9", "space_group": "Ama2", "property": "electric field gradients and quadrupole couplings", "method": {"name": "r²SCAN+U (U = 1 eV on Cr)", "program": "dft", "known_error": "In our tests on 74 crystals, none a known magnet or with a U, 83 quadrupole couplings lay typically 10% from the measured ones, but small ones can be far off, and in four salts with nearly degenerate d orbitals Fe's Mössbauer splittings were mostly 1.6 to 3 times too large."}, "notes": ["The gradients are for atoms at rest. Vzz is the tensor's principal value of largest size. A coupling is the size of eQVzz/h, for the isotope's tabulated quadrupole moment Q (Stone, IAEA, INDC(NDS)-0833, 2021). A site's number counts its element's sites in the structure's order.", "Spin–orbit coupling is left out, which can move the gradients at and beside Sb. In our tests it moved some heavy elements' by next to nothing, and Bi's in Bi₂Se₃ by over half.", "The gradients are those of the magnetic state, whose order, uneven filling of the orbitals or slight distortion can give a site a gradient or an asymmetry that the structure's symmetry forbids. Where it makes a site's atoms differ, the largest is given. An NQR line leaves out the hyperfine field of that order, which would split it.", "The remaining notes are on the crystal's structure and ground state.", "The crystal's structure is within 0.1 Å of space group P6_3/mmc.", "In our tests on oxides, the gap in r²SCAN with a U missed measured ones by 0.5 eV on average, and was about as often too wide as too narrow.", "r²SCAN+U can choose the wrong magnetic order, or give one to a crystal that really has none.", "With a U, an order of the d orbitals can distort a crystal far more than it really does."], "caution": "Some of these results are doubtful; see the notes after them.", "structure": {"cell": {"a": 14.053, "b": 9.942, "c": 5.72}, "sites": [["Ba", "4b", 0.25, 0.0016, 0], ["Ba", "8c", 0.0959, 0.1669, 0.4965], ["Cr", "8c", 0.1588, 0.3344, 0.999], ["Sb", "4a", 0, 0, 0.9971], ["O", "4b", 0.25, 0.2602, 0.2181], ["O", "4b", 0.25, 0.2628, 0.7838], ["O", "4b", 0.25, 0.4808, 0.9973], ["O", "8c", 0.0804, 0.4174, 0.2478], ["O", "8c", 0.081, 0.1635, 0.9962], ["O", "8c", 0.0811, 0.4182, 0.7425]], "relaxed_in": "r²SCAN+U (U = 1 eV on Cr)", "starting_structure": "a guess, made by putting other elements into another crystal's structure, and relaxing or resizing it with learned potentials"}, "values": {"sites": {"Ba1": {"Vzz_1e21_V_per_m2": 2.37, "asymmetry": 0.84, "isotope": "137Ba", "quadrupole_coupling_size_MHz": 13.5, "highest_NQR_line_MHz": 7.53}, "Ba2": {"Vzz_1e21_V_per_m2": 3.75, "asymmetry": 0.24, "isotope": "137Ba", "quadrupole_coupling_size_MHz": 21.4, "highest_NQR_line_MHz": 10.8}, "Cr": {"Vzz_1e21_V_per_m2": -4.86, "asymmetry": 0.25, "isotope": "53Cr", "quadrupole_coupling_size_MHz": 17.6, "highest_NQR_line_MHz": 8.91}, "Sb": {"Vzz_1e21_V_per_m2": -1.33, "asymmetry": 0.78, "Vzz_axis": "at 15° to its shortest bond (to O)", "isotope": "121Sb", "quadrupole_coupling_size_MHz": 17.5, "highest_NQR_line_MHz": 4.8}, "O1": {"Vzz_1e21_V_per_m2": -4.92, "asymmetry": 0.12, "isotope": "17O", "quadrupole_coupling_size_MHz": 3.05, "highest_NQR_line_MHz": 0.912}, "O2": {"Vzz_1e21_V_per_m2": -1.33, "asymmetry": 0.79, "isotope": "17O", "quadrupole_coupling_size_MHz": 0.822, "highest_NQR_line_MHz": 0.225}, "O3": {"Vzz_1e21_V_per_m2": -5.34, "asymmetry": 0.09, "isotope": "17O", "quadrupole_coupling_size_MHz": 3.31, "highest_NQR_line_MHz": 0.991}, "O4": {"Vzz_1e21_V_per_m2": 9.76, "asymmetry": 0.2, "isotope": "17O", "quadrupole_coupling_size_MHz": 6.04, "highest_NQR_line_MHz": 1.8}, "O5": {"Vzz_1e21_V_per_m2": 10.4, "asymmetry": 0.05, "isotope": "17O", "quadrupole_coupling_size_MHz": 6.44, "highest_NQR_line_MHz": 1.93}, "O6": {"Vzz_1e21_V_per_m2": 10.3, "asymmetry": 0.07, "isotope": "17O", "quadrupole_coupling_size_MHz": 6.35, "highest_NQR_line_MHz": 1.9}}}, "ground_state": {"method": "r²SCAN+U", "program": "dft", "energy_above_hull_meV_per_atom": 7, "magnetic_order": "ferromagnetic"}, "notes_on_the_results": {"notes": ["By Löwdin's projections, Sb's p orbital along the axis of Vzz holds 0.60 electrons, and the two across it 0.59 each on average. These counts move charge from anions to cations, so they compare only between sites with like neighbours, and to about 0.03 electron. In our tests an imbalance of under 0.2 electron followed the gradient poorly.", "Where the asymmetry is near 1, Vzz's sign and axis say little.", "The remaining notes are on the crystal's structure and ground state.", "The crystal's relaxation began in space group P6_3/mmc with 30 atoms in the primitive cell, and didn't keep that symmetry.", "The electrons with a U may settle in several states, and this is the lowest that a search found in this cell."]}, "run_times": {"this_property": ["r²SCAN+U single point with electric field gradients (30 atoms, 147 k-points, spin-polarised): 1.9 min on 16 vCPUs (AMD EPYC).", "r²SCAN+U single point (30 atoms, 147 k-points, spin-polarised): 1.9 min on 16 vCPUs (AMD EPYC).", "Together these used 60 vCPU-minutes."]}}